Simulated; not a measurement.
{"formula": "TmFe6Sn6", "space_group": "P6/mmm", "property": "electric field gradients and quadrupole couplings", "method": {"name": "r²SCAN", "program": "our DFT code", "known_error": "In our tests on 74 crystals, none a known magnet or with a U, 83 quadrupole couplings lay typically 10% from the measured ones, but small ones can be far off, and in four salts with nearly degenerate d orbitals Fe's Mössbauer splittings were mostly 1.6 to 3 times too large."}, "notes": ["The gradients are for atoms at rest. Vzz is the tensor's principal value of largest size. A site's number counts its element's sites in the structure's order.", "Spin–orbit coupling is left out, which can move the gradients at and beside Sn. In our tests it moved some heavy elements' by next to nothing, and Bi's in Bi₂Se₃ by over half.", "The gradients are those of the magnetic state, whose order, uneven filling of the orbitals or slight distortion can give a site a gradient or an asymmetry that the structure's symmetry forbids. Where it makes a site's atoms differ, the largest is given.", "In our tests on five metals of lanthanides with 4f in the core, each relaxed in both codes, our DFT code's and VASP's gradients at atoms other than the lanthanide and Pt differed by up to a quarter, and small ones and their asymmetries by more.", "The remaining notes are on the crystal's structure and ground state.", "Tm is calculated as trivalent, with its 4f electrons held in the core, so their moment and levels are left out. Its PAW file is pslibrary's, regenerated with an added f projector that was set by agreement with VASP.", "r²SCAN puts the magnetic metals Cr, Fe and Co too low in energy beside many of their compounds, so one that has been made can seem unstable, most of all where that element is among its competing phases. r²SCAN puts grey tin, the reference for Sn, about 0.1 eV per atom too far below white tin, the metal (against the real difference in Mehl et al., arXiv:2010.07168). So a metal's formation energy can be about 0.1 eV too high for each Sn atom, as our fit to measured intermetallics also finds, with a wide scatter. That changes its energy above the hull only where elemental Sn is a competing phase.", "The ground state's values with spin–orbit coupling are our DFT code's without it, plus the changes that VASP finds in r²SCAN, since our DFT code can't add it with our PAW files that hold 4f electrons in the core.", "r²SCAN can give a metal moments that are too large, or that the real one lacks, and can choose the wrong order."], "caution": "Some of these results are doubtful; see the notes after them.", "values": {"sites": {"Tm": {"Vzz_1e21_V_per_m2": null}, "Fe": {"Vzz_1e21_V_per_m2": 3.29, "asymmetry": 0.73, "Vzz_axis": "along c"}, "Sn1": {"Vzz_1e21_V_per_m2": -13.6, "asymmetry": 0.0}, "Sn2": {"Vzz_1e21_V_per_m2": -20.9, "asymmetry": 0.0}, "Sn3": {"Vzz_1e21_V_per_m2": -3.99, "asymmetry": 0.0}}}, "structure": {"cell": {"a": 5.402, "c": 8.936}, "sites": [["Tm", "1a", 0, 0, 0], ["Fe", "6i", 0.5, 0, 0.2469], ["Sn", "2c", "1/3", "2/3", 0], ["Sn", "2d", "1/3", "2/3", 0.5], ["Sn", "2e", 0, 0, 0.3354]], "relaxed_in": "r²SCAN", "starting_structure": "a calculated one from the Materials Project"}, "ground_state": {"method": "r²SCAN", "program": "our DFT code", "energy_above_hull_meV_per_atom": 61, "magnetic_order_without_4f_moments": "antiferromagnetic"}, "notes_on_the_results": {"notes": ["In 10²¹ V/m², Vzz comes out as −1.26 (asymmetry 0.00) at Tm. That isn't given as a value, since the 4f electrons are frozen as a round shell, which leaves out their own gradient.", "By Löwdin's projections, Fe's d orbitals hold 6.80 electrons, and dxy + dx²−y² − (dxz + dyz)/2 − dz² is +0.02, with z along the axis of Vzz. These counts move charge from anions to cations, so they compare only between sites with like neighbours, and to about 0.03 electron. A positive imbalance makes Vzz more positive, but uneven p orbitals, which aren't counted, often outweigh it.", "At Sn1, Sn2 and Sn3, a coarser mesh of k-points may change the gradient by up to a quarter, or by 0.04 × 10²¹ V/m² where it is small."]}, "run_times": {"this_property": ["Our DFT code, r²SCAN single point with electric field gradients, 2 runs (13 atoms, spin-polarised): 67 s (1,008 k-points) and 76 s (486 k-points) on 16 vCPUs.", "Our DFT code, r²SCAN single point (13 atoms, 486 k-points, spin-polarised): 64 s on 16 vCPUs (AMD EPYC).", "Together these used 55 vCPU-minutes."]}}